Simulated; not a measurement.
{"formula": "Ba3In2Ga3", "space_group": "P6_3/mmc", "property": "electric field gradients and quadrupole couplings", "method": {"name": "r²SCAN", "program": "dft", "known_error": "In our tests on 74 crystals, 83 quadrupole couplings of various elements lay typically 10% from the measured ones, and within 25% four times in five, though small ones can be far off."}, "notes": ["The gradients are for atoms at rest. Vzz is the tensor's principal value of largest size. A coupling is the size of eQVzz/h, for the isotope's tabulated quadrupole moment Q (Stone, IAEA, INDC(NDS)-0833, 2021). A site's number counts its element's sites in the structure's order.", "Spin–orbit coupling is left out, which can move the gradients at and beside In. In our tests it moved some heavy elements' by next to nothing, and Bi's in Bi₂Se₃ by over half."], "caution": "Some of these results are doubtful; see the notes after them.", "values": {"sites": {"Ba1": {"Vzz_1e21_V_per_m2": -9.52, "asymmetry": 0.0, "isotope": "137Ba", "quadrupole_coupling_size_MHz": 54.3, "highest_NQR_line_MHz": 27.2}, "Ba2": {"Vzz_1e21_V_per_m2": 7.09, "asymmetry": 0.0, "isotope": "137Ba", "quadrupole_coupling_size_MHz": 40.5, "highest_NQR_line_MHz": 20.2}, "In": {"Vzz_1e21_V_per_m2": 7.53, "asymmetry": 0.0, "isotope": "115In", "quadrupole_coupling_size_MHz": 141, "highest_NQR_line_MHz": 23.4}, "Ga": {"Vzz_1e21_V_per_m2": 2.18, "asymmetry": 0.12, "Vzz_axis": "along c", "isotope": "69Ga", "quadrupole_coupling_size_MHz": 9.0, "highest_NQR_line_MHz": 4.51}}}, "structure": {"cell": {"a": 6.373, "c": 13.906}, "sites": [["Ba", "2a", 0, 0, 0], ["Ba", "4f", "1/3", "2/3", 0.1251], ["In", "4f", "1/3", "2/3", 0.6261], ["Ga", "6h", 0.8673, 0.7346, 0.25]], "relaxed_in": "r²SCAN", "starting_structure": "a calculated one, made by putting other elements into a structure from the Materials Project or the Crystallography Open Database and relaxing it with the learned potential PET-OMat"}, "ground_state": {"method": "r²SCAN", "program": "dft", "energy_above_hull_meV_per_atom": 50, "magnetic_order": "none"}, "notes_on_the_results": {"notes": ["By Löwdin's projections, Ga's p orbital along the axis of Vzz holds 0.75 electrons, and the two across it 0.73 each on average. These counts move charge from anions to cations, so they compare only between sites with like neighbours, and to about 0.03 electron. In our tests an imbalance of under 0.2 electron followed the gradient poorly.", "At Ba1, Ba2 and In, a coarser mesh of k-points may change the gradient by up to a quarter, or by 0.04 × 10²¹ V/m² where it is small."]}, "run_times": {"this_property": ["r²SCAN single point with electric field gradients, 2 runs (16 atoms): 13 s (256 k-points) and 21 s (500 k-points) on 16 vCPUs (AMD EPYC).", "r²SCAN single point (16 atoms, 256 k-points): 16 s on 16 vCPUs (AMD EPYC).", "Together these used 13 vCPU-minutes."]}}